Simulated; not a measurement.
{"formula": "Ge0.733In0.267Te", "space_group": "Fm-3m", "property": "random alloy", "of": {"alloy": "Ge1-xInxTe", "x": 0.267}, "method": {"name": "r²SCAN+rVV10 on a special quasirandom cell of 60 atoms, at 0 K and without the entropy of mixing", "program": "The DFT code, and icet 4.0 for the arrangement", "known_error": "We have no test on such alloys, and in our tests on eight alloys of two metals, the mixing energy missed the measured or fitted one by 17 meV per atom on average, and by 48 in Cu–Au."}, "notes": ["Ge and In differ by an odd number of valence electrons. The cell has no spin and no defect to compensate that, where a real alloy may trap or compensate its carriers.", "Neither end member was found to have moments, and the cell was calculated without spin.", "The distances are means over each shared site's 6 nearest atoms in the structure that is given, and leave out any bond that the cell has formed since.", "The formation energy is relative to diamond Ge, fcc In and trigonal Te."], "caution": "Some of these results are doubtful; see the notes after them.", "values": {"mixing_energy_meV_per_atom": 3.1, "interaction_parameter_eV_per_shared_site": 0.032, "formation_energy_eV_per_atom": -0.115, "density_g_per_cm3": 6.32, "volume_Å3_per_atom": 27.8, "volume_above_vegards_law_percent": 2.6, "mean_lengths_of_the_given_structures_bonds_Å": {"Ge–Te": 3.02, "In–Te": 3.09}}, "structure": {"cell": {"a": 6.062}, "sites": [[{"Ge": 0.733, "In": 0.267}, "4a", 0, 0, 0], ["Te", "4b", 0.5, 0.5, 0.5]], "relaxed_in": "r²SCAN+rVV10", "starting_structure": "one between the relaxed GeTe and InTe, both begun in the structure of GeTe, which is a calculated one from the Materials Project"}, "ground_state": {"method": "r²SCAN+rVV10", "program": "dft", "energy_above_hull_meV_per_atom": 76}, "notes_on_the_results": {"notes": ["The cell didn't keep the structure that is given, since the atoms of one kind of site moved 0.13 Å together, so its values are those of a distorted form.", "The cell has no gap in r²SCAN+rVV10, so HSE06 wasn't run.", "By a learned potential, GeTe would distort in this structure and gain 24 meV per atom. Its energy and volume leave that out, while the alloy's cell was free to distort, so the mixing energy may be too low, and the departure from Vegard's law may be the distortion's.", "Among measured and predicted phases the hull is of InGeTe3 (P-31m), GeTe (R-3m) and Ge, and lies 73 meV per atom below the end members in this structure, from which the mixing energy is taken.", "The mixing energy takes the end members on their usual meshes, and would be 5.6 meV per atom with them on the cell's own k-points. In our tests on small cells of metals, the k-points left errors of up to 4 meV per atom in the mixing energy.", "The structure is the supercell's average, in GeTe's symmetry, and the atoms lie up to 0.27 Å from its sites. A learned potential took the relaxation's first steps, and DFT finished it."]}, "run_times": {"this_property": ["r²SCAN+rVV10 single point, 3 runs (2 atoms): from 3 s (6×6×6 k-mesh, spin-polarised) to 5 s (6×6×6 k-mesh) on 4 vCPUs (AMD EPYC), summing to 11 s.", "r²SCAN+rVV10 relaxation (2 atoms, 7×7×7 k-mesh, 4 steps): 3 s on 4 vCPUs (AMD EPYC).", "r²SCAN+rVV10 single point with band energies, 6 runs (2 atoms, 432 k-points): from 2 s (bands at 34 k-points) to 4 s (bands at 3 k-points) on 4 vCPUs (AMD EPYC), summing to 16 s.", "r²SCAN+rVV10+SOC single point with band energies (2 atoms, 6×6×6 k-mesh, bands at 9 k-points): 6 s on 4 vCPUs (AMD EPYC).", "r²SCAN+rVV10+SOC single point with density of states (2 atoms, 14×14×14 k-mesh): 12 s on 16 vCPUs (AMD EPYC).", "The learned potential PET-MAD, first guess at the structure, which DFT may not use (2 atoms): 7 s on 4 vCPUs (AMD EPYC).", "r²SCAN+rVV10 single point, 5 runs (2 atoms): from 4 s (5×5×5 k-mesh, spin-polarised) to 23 s (1,920 k-points) on 4 vCPUs (Intel Xeon), summing to 55 s.", "r²SCAN+rVV10 single point (60 atoms, 4×4×4 k-mesh): 3.7 min on 16 vCPUs (Intel Xeon).", "r²SCAN+rVV10 relaxation, 3 runs (2 atoms): from 6 s (15×15×15 k-mesh, 4 steps) to 12 s (12×12×12 k-mesh, spin-polarised, 5 steps) on 4 vCPUs (Intel Xeon), summing to 26 s.", "r²SCAN+rVV10 relaxation (60 atoms, 3×3×3 k-mesh, 4 steps): 3.4 min on 16 vCPUs (Intel Xeon).", "r²SCAN+rVV10 single point with band energies (2 atoms, 9×9×9 k-mesh, bands at 132 k-points): 3 s on 4 vCPUs (Intel Xeon).", "The learned potential PET-MAD, relaxations of the shaken end members, with the choice of their supercell (60 atoms): 43 s on 4 vCPUs (AMD EPYC).", "icet and the learned potential PET-MAD, search for a special quasirandom structure, and its relaxation to start DFT from (60 atoms): 41 s on 4 vCPUs (AMD EPYC).", "Together these used 2.2 vCPU-hours.", "Of these, the runs added for a random alloy's supercell (methods run: r²SCAN+rVV10, a learned potential) used 2.1 vCPU-hours.", "A calculation may also rest on runs that weren't added for it.", "Its runs, timed or not, include those on its pure end members."]}}